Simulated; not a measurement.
{"formula": "Sc4PtCu2Al", "space_group": "R-3m", "property": "vacancy", "of": {"defect": "Pt vacancy", "charge": 0}, "method": {"name": "r²SCAN supercell, relaxed in a fixed cell", "program": "dft", "known_error": "In 25 pure metals the vacancy's energy was 0.3 eV from the measured one on average and up to 1.1 eV off; no alloy or metallic compound was checked, and of magnetic compounds only two oxides, whose O vacancies were 0.3 and 0.9 eV too high."}, "notes": ["It is in a supercell of 48 atoms that repeats every 9.3 Å.", "In the compound the chemical potential of Pt is at most its element's, and wherever it is lower, the vacancy costs less by as much.", "The values leave out spin–orbit coupling."], "caution": "Some of these results are doubtful; see the notes after them.", "values": {"formation_energy_with_its_atom_put_in_its_element_eV": 3.5, "the_same_with_no_atom_moved_eV": 3.6, "element_as": "fcc Pt (space group Fm-3m)", "change_of_net_moment_muB": 0.0}, "structure": {"cell": {"a": 4.64, "c": 22.923}, "sites": [["Sc", "6c", 0, 0, 0.1201], ["Sc", "6c", 0, 0, 0.3719], ["Pt", "3a", 0, 0, 0], ["Cu", "6c", 0, 0, 0.2391], ["Al", "3b", 0, 0, 0.5]], "relaxed_in": "r²SCAN", "starting_structure": "a calculated one from the Alexandria database"}, "ground_state": {"method": "r²SCAN", "program": "dft", "energy_above_hull_meV_per_atom": 25, "magnetic_order": "none"}, "notes_on_the_results": {"notes": ["Relaxing moves the nearest atoms: 8 Sc by between 0.19 Å inwards and 0.02 Å outwards.", "One Sc lies 7.1 Å away, about as far as the supercell reaches, yet its bond to one Cu, which is 5.5 Å from the defect, goes from 3.04 to 3.27 Å. So the distortion may be that of the defect and its copies together, and a lone one's may differ. A learned potential (PET-OMat) gave DFT its first guess, and found no other low minimum by pushing the atoms around this vacancy."]}, "run_times": {"this_property": ["The learned potential PET-OMat, relaxations of a supercell with a vacancy (47 atoms, 1 defect position): 21 s on 16 vCPUs (Intel Xeon).", "r²SCAN relaxation in a fixed cell, 2 runs (3×3×3 k-mesh): 29 s (48 atoms, 5 steps) and 50 s (47 atoms, 4 steps) on 16 vCPUs.", "r²SCAN single point, 5 runs: from 35 s (47 atoms, 3×3×3 k-mesh, spin-polarised) to 78 s (47 atoms, 180 k-points) on 16 vCPUs, summing to 4.3 min.", "r²SCAN single point (8 atoms, 162 k-points): 22 s on 4 vCPUs (Intel Xeon).", "Together these used 97 vCPU-minutes.", "Its runs, timed or not, include those on the perfect crystal, but not any shared ones behind its element's energy."]}}